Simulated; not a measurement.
{"formula": "Tl2BiAsTe4", "space_group": "P2/m", "property": "band gap", "method": {"name": "HSE06, without phonons or spin–orbit coupling, but for the values that name the coupling", "program": "dft", "known_error": "In our tests on 27 semiconductors to which it gave under 1 eV, HSE06 missed the measured gap by 0.2 eV on average."}, "notes": ["HSE06's band edges were sought on its k-mesh, at points where the ground state's bands lie at or near their edges, and where its own levels pointed to a narrower gap. So a place that symmetry doesn't fix is usually taken from those bands, and is only rough.", "The change that spin–orbit coupling makes to the gap is from HSE06 made self-consistent with it.", "In our tests on 16 gaps under 4 eV, HSE06 with the coupling was 0.2 eV narrower than measured on average, and it can be 1 eV narrower in an ionic crystal.", "Coordinates of k are in the reciprocal axes of the conventional cell."], "caution": "Some of these results are doubtful; see the notes after them.", "values": {"band_gap_eV": 0.32, "gap_type": "indirect", "valence_top_at": "near k = (0.25, 0, −0.47)", "conduction_bottom_at": "Γ", "least_direct_gap_eV": 0.36, "least_direct_gap_at": "Γ", "band_gap_with_spin_orbit_eV": 0.0}, "structure": {"cell": {"a": 7.628, "b": 4.381, "c": 8.19, "beta": 107.91}, "sites": [["Tl", "1a", 0, 0, 0], ["Tl", "1e", 0.5, 0.5, 0], ["Bi", "1f", 0, 0.5, 0.5], ["As", "1g", 0.5, 0, 0.5], ["Te", "2m", 0.257, 0, 0.7195], ["Te", "2n", 0.28, 0.5, 0.2911]], "relaxed_in": "r²SCAN+rVV10", "starting_structure": "a calculated one, made by putting other elements into a structure from the Materials Project or the Crystallography Open Database and relaxing it with the learned potential PET-OMat"}, "ground_state": {"method": "r²SCAN+rVV10", "program": "dft", "energy_above_hull_meV_per_atom": 27, "band_gap_eV": 0.2, "band_gap_with_spin_orbit_eV": 0.0, "magnetic_order": "none"}, "notes_on_the_results": {"notes": ["With the coupling, any gap is under 0.05 eV."]}, "run_times": {"this_property": ["HSE06 single point with band energies, 10 runs (8 atoms): from 13 s (16 k-points, bands at 5 k-points) to 29 s (54 k-points, bands at 8 k-points) on 16 vCPUs, summing to 3.3 min.", "HSE06+SOC single point with band energies (8 atoms, 45 k-points, bands at 2 k-points): 92 s on 32 vCPUs (AMD EPYC).", "Together these used 1.7 vCPU-hours."]}}